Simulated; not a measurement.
{"formula": "Rb6UMo4O18", "space_group": "C2/c", "property": "band gap", "method": {"name": "HSE06, without phonons or spin–orbit coupling, but for the values that name the coupling", "program": "dft", "known_error": ""}, "notes": ["The change that spin–orbit coupling makes to the gap is from HSE06 made self-consistent with it.", "HSE06's band edges weren't searched for again with the coupling, so its gap with that may really be narrower.", "Coordinates of k are in the reciprocal axes of the conventional cell."], "caution": "The crystal's structure or ground state is in some doubt; see the notes after the results.", "structure": {"cell": {"a": 17.332, "b": 11.522, "c": 13.984, "beta": 127.67}, "sites": [["Rb", "4e", 0, 0.1822, 0.25], ["Rb", "4e", 0, 0.508, 0.25], ["Rb", "8f", 0.1407, 0.1753, 0.8361], ["Rb", "8f", 0.2126, 0.3613, 0.6671], ["U", "4a", 0, 0, 0], ["Mo", "8f", 0.064, 0.3139, 0.0452], ["Mo", "8f", 0.2381, 0.0596, 0.572], ["O", "8f", 0.0039, 0.0394, 0.877], ["O", "8f", 0.0104, 0.3057, 0.8909], ["O", "8f", 0.0168, 0.384, 0.4385], ["O", "8f", 0.0808, 0.1639, 0.101], ["O", "8f", 0.1432, 0.0955, 0.5889], ["O", "8f", 0.1671, 0.3399, 0.3499], ["O", "8f", 0.1769, 0.3839, 0.1241], ["O", "8f", 0.1869, 0.0636, 0.419], ["O", "8f", 0.2157, 0.4189, 0.8747]], "relaxed_in": "r²SCAN", "starting_structure": "a calculated one from the Materials Project"}, "values": {"band_gap_eV": 4.5, "gap_type": "direct", "valence_top_at": "zone-boundary point k = (1, 0, 0)", "conduction_bottom_at": "zone-boundary point k = (1, 0, 0)", "least_direct_gap_eV": 4.5, "band_gap_with_spin_orbit_eV": 4.28, "least_direct_gap_with_spin_orbit_eV": 4.28}, "ground_state": {"method": "r²SCAN", "program": "dft", "energy_above_hull_meV_per_atom": 0, "band_gap_eV": 2.75, "band_gap_with_spin_orbit_eV": 2.5, "magnetic_order": "none"}, "notes_on_the_results": {"notes": ["The conduction bands are as low at Γ, to within 0.01 eV.", "A uranyl group also absorbs light from about 2.5 eV (Skrodzki et al., 2018, Sci. Rep. 8, 11629), by an excitation within the group, which a band gap leaves out.", "The remaining notes are on the crystal's structure and ground state.", "The ground state's band edges weren't searched for again with spin–orbit coupling, so its gap with that may be too wide."]}, "run_times": {"this_property": ["HSE06 single point with band energies (58 atoms, 9 k-points, bands at 5 k-points): 15 min on 32 vCPUs (Intel Xeon).", "HSE06 single point (58 atoms, 4 k-points): 3.5 min on 32 vCPUs (Intel Xeon).", "HSE06+SOC single point (58 atoms, 4 k-points): 2.7 h on 32 vCPUs (Intel Xeon).", "Together these used 96 vCPU-hours."]}}